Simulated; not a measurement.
{"reaction": "GeMe3(OH) → GeMe3 + OH", "what": "Loss of OH from hydroxytrimethylgermane as a radical, in the gas", "ligands": {"Me": "methyl", "OH": "hydroxo"}, "about": "Each species is calculated as one uncharged molecule in vacuum, in its lowest form found, whatever its form in a real solid, liquid or vapour. Molecules are chosen to fill series, and some have never been made.", "series": ["Loss of OH from MMe3(OH) as a radical, in the gas", "Loss of X from GeMe3X as a radical, in the gas", "Loss of OH from Ge(OH)Z3 as a radical, in the gas", "Loss of OH from Ge(OH)ₙMe₄₋ₙ as a radical, in the gas"], "method": {"program": "The DFT code, in Gaussian basis sets, with all electrons and scalar relativity (X2C).", "structures": "Shapes, conformers and spins were searched with the learned potential OrbMol-v2. The lowest few of each spin were then relaxed in PBE0-D3(BJ), which also gave the harmonic vibrations. That used x2c-TZVPPall on C and H, and the energies' basis on other atoms.", "energies": "Single points on those structures, each with a search for lower electronic states, in x2c-TZVPPall (quadruple zeta from K on) with added diffuse functions, and with no counterpoise correction. Open shells are unrestricted, and so is a singlet where that lowers it. Each species has the spin that is lowest in ωB97M-V, which is the main method. ωB97M(2) is a double hybrid.", "CCSD(T)": "On restricted Hartree–Fock orbitals, in x2c-TZVPPall, plus MP2's change on going to x2c-QZVPPall with added diffuse functions. Hf to Hg instead have cc-pwCVTZ-PP and cc-pwCVQZ-PP, with core potentials. The valence is correlated, with any shells just under it, and the rest is frozen. It isn't extrapolated to a complete basis.", "thermal_terms": "An ideal gas at 1 bar, of rigid rotors with PBE0-D3(BJ)'s unscaled harmonic vibrations. The entropy of modes under about 100 cm⁻¹ is damped by Grimme's formula. Only one conformer counts, so entropies and free energies of floppy molecules are rough. All the methods share these terms, and the spin–orbit shift.", "charges_and_bond_orders": "Intrinsic charges and spin populations come from the DFT code's own form of intrinsic atomic orbitals, and bond orders are Wiberg–Mayer indices in similar orbitals.", "spin_orbit_coupling": "Only degenerate radicals' first-order lowering is counted, from their PBE0 orbitals, or for a free atom from the DFT code's built-in PBE atom."}, "check_against_measurements": "This reaction counts as unchecked, as the check had too few cases like it. On 36 measured main-group bond enthalpies (nearly all to H, halogens or alkyls, and none of them to Ga or In), ωB97M-V is off by a mean of 10 kJ/mol (3.1%), and passes the marks that were set beforehand.", "check_of_the_search": "Of 139 random reactions that were searched again, with 2.5 times the effort and other random starts, 0 of 263 species and 2 of 32 saddles came out over 4 kJ/mol lower. The largest fall in a barrier was 41 kJ/mol (13%). The reaction enthalpies moved by a mean of 0.1 kJ/mol (0.04%). That leaves out 1 whose repeat hadn't ended.", "products_less_reactants": {"enthalpy_at_298_K_kJ_per_mol": {"ωB97M-V": 443.1, "PBE0-D3(BJ)": 430.4, "r²SCAN-D4": 429.7, "ωB97M(2)": 451.8, "CCSD(T)": 448.9}, "agreement": "The 5 values agree on its sign. They span 22 kJ/mol, or 5% of ωB97M-V's.", "its_parts_kJ_per_mol": {"ωB97M-V electronic energy": 455.3, "spin–orbit shift": -0.8, "PBE0-D3(BJ) zero-point energy": -15.9, "heating to 298 K": 4.5}, "PBE0-D3(BJ)_entropy_at_298_K_J_per_mol_K": 146, "ωB97M-V_Gibbs_energy_at_1_bar_kJ_per_mol": {"298 K": 399, "500 K": 370, "700 K": 340}, "D3(BJ)_dispersion's_part_of_PBE0's_value_kJ_per_mol": 4.1}, "the_broken_bond_in_PBE0-D3(BJ)": {"ligand": "OH", "distances_Å": {"Ge–O": 1.794}, "bond_order": 0.78, "relaxed_force_constant_N_per_m": 353, "ligand's_intrinsic_charge_e": -0.46, "ligand's_Bader_charge_e": -0.67, "electronic_energy_to_part_the_unrelaxed_fragments_kJ_per_mol": 445, "their_relaxation_afterwards_kJ_per_mol": {"the rest": -2, "the ligand": 0}}, "ceilings_on_the_rate": {"method": "A rough ceiling, as no path was searched: the equilibrium constant, times the rate at which the two products would rejoin if every collision of hard spheres 5 Å across did so, and at most kT/h. A barrier to rejoining, a change of spin or the need to line up makes the real rate lower, perhaps by powers of ten. It's the forward rate alone, in the high-pressure limit, so a small molecule at a reactor's pressure can be far slower, and a surface far faster. The rates aren't checked against measurements, and an error of 10 kJ/mol changes one 8-fold at 300 °C. The methods share their entropies, whose error can be tenfold too, and isn't in the spread.", "200 °C": {"log10_of_the_rate_per_s": {"ωB97M-V": -31.2, "PBE0-D3(BJ)": -29.8, "r²SCAN-D4": -29.8, "ωB97M(2)": -32.2, "CCSD(T)": -31.9}, "spread_across_methods_in_powers_of_ten": 2.4, "in_ωB97M-V": {"set_by": "the products' parting", "ΔH_kJ_per_mol": 443, "log10_of_the_prefactor_of_exp(−ΔH/RT)_per_s": 17.7}}, "300 °C": {"log10_of_the_rate_per_s": {"ωB97M-V": -22.7, "PBE0-D3(BJ)": -21.6, "r²SCAN-D4": -21.5, "ωB97M(2)": -23.5, "CCSD(T)": -23.3}, "spread_across_methods_in_powers_of_ten": 2.0, "in_ωB97M-V": {"set_by": "the products' parting", "ΔH_kJ_per_mol": 442, "log10_of_the_prefactor_of_exp(−ΔH/RT)_per_s": 17.6}}, "400 °C": {"log10_of_the_rate_per_s": {"ωB97M-V": -16.8, "PBE0-D3(BJ)": -15.8, "r²SCAN-D4": -15.7, "ωB97M(2)": -17.5, "CCSD(T)": -17.2}, "spread_across_methods_in_powers_of_ten": 1.7, "in_ωB97M-V": {"set_by": "the products' parting", "ΔH_kJ_per_mol": 442, "log10_of_the_prefactor_of_exp(−ΔH/RT)_per_s": 17.5}}}, "species": [{"species": "GeMe3(OH)", "name": "hydroxytrimethylgermane", "formula": "C3H10GeO", "spin": "singlet", "starts_relaxed": {"by the learned potential": 24, "by DFT, until clearly higher": 2}, "in_PBE0-D3(BJ)": {"bonds_to_the_centre": [{"ligand": "Me", "count": 1, "distances_Å": {"Ge–C": 1.935}, "bond_order": 0.91, "relaxed_force_constant_N_per_m": 272, "ligand's_intrinsic_charge_e": -0.24}, {"ligand": "Me", "count": 2, "distances_Å": {"Ge–C": 1.946}, "bond_order": 0.88, "relaxed_force_constant_N_per_m": 259, "ligand's_intrinsic_charge_e": -0.26}, {"ligand": "OH", "count": 1, "distances_Å": {"Ge–O": 1.794}, "bond_order": 0.78, "relaxed_force_constant_N_per_m": 353, "ligand's_intrinsic_charge_e": -0.46}], "angles_degrees": {"C–Ge–C": [111, 113], "C–Ge–O": [103, 109]}, "centre's_charge_e": {"intrinsic": 1.23, "Bader": 1.83}, "dipole_moment_D": 1.8, "highest_filled_level_eV": -7.71, "orbital_gap_eV": 7.34, "zero_point_energy_kJ_per_mol": 323.6, "entropy_at_298_K_J_per_mol_K": 391, "strongest_harmonic_infrared_bands_[cm⁻¹,km/mol]": [[146, 49], [673, 97], [752, 46], [840, 117], [915, 95]], "atoms_Å": "Ge 0.000 0.000 0.000; C 0.265 0.052 1.916; H -0.623 -0.327 2.423; H 1.116 -0.571 2.190; H 0.453 1.073 2.252; C 1.582 0.554 -0.989; H 1.819 1.598 -0.776; H 1.417 0.453 -2.063; H 2.435 -0.063 -0.708; C -1.564 1.010 -0.565; H -2.453 0.641 -0.053; H -1.439 2.069 -0.331; H -1.716 0.913 -1.641; O -0.295 -1.741 -0.317; H -0.448 -1.933 -1.242"}}, {"species": "GeMe3", "name": "trimethylgermanium", "formula": "C3H9Ge", "spin": "doublet", "⟨S²⟩_in_ωB97M-V": 0.751, "starts_relaxed": {"by the learned potential": 16, "by DFT, until clearly higher": 1}, "in_PBE0-D3(BJ)": {"bonds_to_the_centre": [{"ligand": "Me", "count": 3, "distances_Å": {"Ge–C": 1.962}, "bond_order": 0.94, "relaxed_force_constant_N_per_m": 238, "ligand's_intrinsic_charge_e": -0.24}], "angles_degrees": {"C–Ge–C": [110]}, "centre's_charge_e": {"intrinsic": 0.71, "Bader": 1.12}, "centre's_intrinsic_spin_population": 0.85, "dipole_moment_D": 0.63, "highest_filled_level_eV": -5.24, "orbital_gap_eV": 3.33, "zero_point_energy_kJ_per_mol": 285.1, "entropy_at_298_K_J_per_mol_K": 354, "strongest_harmonic_infrared_bands_[cm⁻¹,km/mol]": [[592, 64], [840, 120], [3043, 33], [3132, 24], [3158, 20]], "atoms_Å": "Ge 0.000 0.000 0.000; C 1.305 0.403 -1.408; H 0.815 0.469 -2.379; H 1.784 1.363 -1.193; H 2.074 -0.368 -1.454; C -1.364 1.409 0.058; H -0.885 2.368 0.274; H -2.096 1.201 0.838; H -1.881 1.484 -0.898; C 0.912 -0.106 1.733; H 1.391 0.853 1.950; H 1.676 -0.882 1.718; H 0.201 -0.328 2.529"}}, {"species": "OH", "name": "hydroxyl radical", "formula": "HO", "smiles": "[OH]", "spin": "doublet", "⟨S²⟩_in_ωB97M-V": 0.753}], "run_times": ["search over shapes, conformers and spins, with the learned potential OrbMol-v2, 3 runs (2 to 15 atoms): 14 to 52 s each on 4 vCPUs (AMD EPYC, Intel Xeon).", "PBE0-D3(BJ) relaxations and vibrations, in the DFT code, 3 runs (2 to 15 atoms): 5 to 129 s each on 4 vCPUs (AMD EPYC).", "single points in four functionals, with PBE0's charges and bond orders, in the DFT code, 3 runs (2 to 15 atoms): 8 to 105 s each on 4 vCPUs (AMD EPYC).", "CCSD(T) in a triple-zeta basis, and MP2 in a quadruple-zeta one, in the DFT code, 2 runs (13 to 15 atoms): 53 to 96 s each on 16 vCPUs (AMD EPYC).", "CCSD(T) in a triple-zeta basis, and MP2 in a quadruple-zeta one, in the DFT code (2 atoms): 3 s on 4 vCPUs (AMD EPYC).", "PBE0-D3(BJ) single points of the two unrelaxed fragments, in the DFT code (13 atoms): 6 s on 4 vCPUs (AMD EPYC)."]}